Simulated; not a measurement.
{"formula": "K2ZrGe2O7", "space_group": "C2/c", "property": "point defect", "of": {"defect": "Ba on K's site"}, "method": {"name": "r²SCAN supercell at one k-point, searched from several starting structures in PBEsol, corrected for its size, and set against HSE06's band edges", "program": "VASP 6.6.1, with our DFT code for the band edges and the permittivity, and pydefect 0.10.1 for the correction"}, "notes": ["Charges from +1 to −1 were calculated, in a supercell of 72 atoms whose images lie 9.7 Å apart. There, at one mean-value k-point, away from Γ, VASP relaxed twelve defect structures with PBEsol, and then, with r²SCAN, the best at each charge that the defect held. A relaxation stops, often at its first step in the second functional, once it is predicted to gain under 4 meV more in the first or 8 meV in the second, and that gain is counted. One that runs out of steps may have up to 50 meV left. The size correction (after Kumagai and Oba) uses a static permittivity of 10.4 to 13.9 by axis.", "The remaining notes are on the crystal's structure and ground state.", "The gap in r²SCAN is typically 20 to 30% too narrow, by our tests."], "caution": "Some of these results are doubtful; see the notes after them.", "values": {"host_band_gap_eV": 5.94, "stable_charges": null, "transition_levels": [{"charges": "+1/0", "above_valence_band_eV": null, "below_conduction_band_eV": null}, {"charges": "0/-1", "above_valence_band_eV": null, "below_conduction_band_eV": null}], "formation_energy_with_fermi_level_at_valence_band_top_eV": {"+1": -3.4, "0": null, "-1": 6.36}, "formation_energy_with_fermi_level_in_mid_gap_eV": -0.43, "growth_for_these_energies": {"favours_the_defect": "most", "chemical_potentials_from_elements_at_0_K_eV": {"Ba": -3.88, "K": -1.75}, "in_equilibrium_with": ["elemental Ge", "solid ZrO₂ from the Materials Project", "solid BaGeO₃ from OQMD", "solid BaZrO₃ from the Materials Project"]}, "unpaired_electrons": {"+1": 0, "0": 1, "-1": 0}}, "structure": {"cell": {"a": 9.992, "b": 5.56, "c": 12.964, "beta": 105.21}, "sites": [["K", "8f", 0.1502, 0.2088, 0.6795], ["Zr", "4c", 0.25, 0.25, 0], ["Ge", "8f", 0.0363, 0.2811, 0.3781], ["O", "4e", 0, 0.1391, 0.25], ["O", "8f", 0.1221, 0.4488, 0.8716], ["O", "8f", 0.1268, 0.3404, 0.1022], ["O", "8f", 0.1319, 0.0599, 0.4587]], "relaxed_in": "r²SCAN", "starting_structure": "a measured one from the Crystallography Open Database"}, "ground_state": {"method": "r²SCAN", "program": "our DFT code", "energy_above_hull_meV_per_atom": 0, "magnetic_order": "none"}, "notes_on_the_results": {"notes": ["Aligned by the mean electrostatic potential, HSE06's valence-band top lies 0.79 eV below r²SCAN's, and its conduction-band bottom 0.32 eV above r²SCAN's, whose gap is 4.83 eV with the supercell's settings. Unless it is said below, a deep level stays put while those edges move, so its depth changes by that edge's shift.", "The charges' crossing (+1/−1) lies 4.88 eV above the valence-band top.", "At a charge of +1, it has 9 O at 2.67 to 3.25 Å and 1 Ge at 3.31 Å, where K had 9 O at 2.69 to 3.28 Å and 1 Ge at 3.27 Å. At a charge of −1, it has 8 O at 2.69 to 3.14 Å and 1 Ge at 3.09 Å, where K had 9 O at 2.69 to 3.28 Å and 1 Ge at 3.27 Å (of which 1 O is now 4.41 Å away), and one O atom has moved 1.4 Å away from the defect's site. At a charge of 0 the defect has the localised electron. 34% of its orbital is on one Ge, with 46% in all on three O nearby. The Ge's 4 bonds to O, of 1.75 to 1.81 Å, lengthen by between 0.09 and 0.13 Å. The Ge moves 0.33 Å relative to those neighbours.", "The following capture's numbers are only for information, and aren't settled, since the energy of one of its two charges isn't. At a charge of 0 the defect can capture a hole from the valence-band top, which frees 4.74 eV. The atoms then move, by 4.8 amu^½ Å in mass-weighted distance, and give 2.09 eV to phonons, so the emission peaks at 2.65 eV. Of that relaxation, 0.36 eV is the correction for the cell's size, mostly for the ions' polarisation beyond it. The motion and its forces are only those within the cell. By the forces that set off that motion, the phonons' mean energy is 58 meV, and so the Huang–Rhys factor is 36. That makes the band 0.82 eV wide at half its height in the cold, and 0.91 eV at 300 K. The two states' parabolas cross 0.84 eV up, which is the classical barrier to capture without light. Any error in HSE06's gap passes into these energies.", "At a charge of 0 the electron is loosely trapped. In our tests such ones came out up to 1.1 eV deeper than in HSE06, so that charge's energy and levels aren't settled.", "These numbers aren't settled, and are only for information. The charges that came out stable are +1, 0 and −1. With the Fermi level at the valence-band top, the formation energy came out at 1.34 eV at a charge of 0. A localised carrier's energy is from an orbital of the distorted cell without it, and moves with its band edge from r²SCAN to HSE06. Counted from the valence-band top, the runs put the level (+1/0) at 4.74 eV and the level (0/−1) at 5.02 eV.", "O₂ is taken as no richer than at 1000 K and 1 bar, and all else is at 0 K. With the Fermi level less than 3.40 eV above the valence-band top its energy is below zero, so it would form until it had pushed the Fermi level back.", "Only the nearest neighbours are listed, so longer bonds may be left out. HSE06 often makes so wide a gap too narrow, by a few tenths of an eV or, in the widest, by over 2 eV, so levels may lie further from one edge or both than is given, and one just inside the true gap may be missed. The edges' error also passes into the formation energies of charged states, and of those with a shallow or localised carrier."], "on_the_method": {"known_error": "Twenty donors' levels were 0.15 eV from measured ones on average, but the seven deeper than 0.1 eV were 0.4 off and the worst 1.4; formation energies were 0.5 eV off for Schottky and Frenkel pairs, nearly all in halides, and a like calculation of neutral oxygen vacancies was 0.8 eV off."}}, "run_times": {"this_property": ["Our DFT code, r²SCAN single point (24 atoms, 32 k-points): 12 s on 4 vCPUs (AMD EPYC).", "Our DFT code, HSE06 single point with band energies (24 atoms, 15 k-points, bands at 2 k-points): 73 s on 16 vCPUs (Intel Xeon).", "Our DFT code, r²SCAN single point with band energies (24 atoms, 54 k-points, bands at 4 k-points): 30 s on 4 vCPUs (Intel Xeon).", "Our DFT code, r²SCAN DFPT Γ-point phonons, permittivity and Born charges with their ground state (24 atoms, 32 k-points, further k-points of its own for the field's response): 41 s on 16 vCPUs (AMD EPYC).", "pydefect, finite-size charge corrections, 19 runs: 2 to 4 s each on 4 vCPUs, summing to 48 s.", "Its runs, timed or not, include those on the perfect crystal, and any on an element, but not those behind its hull of competing phases."]}}